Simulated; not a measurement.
{"formula": "UTe2Br2", "space_group": "C2/m", "property": "effective masses", "method": {"name": "r²SCAN+rVV10 without spin–orbit coupling or phonons, as the bare bands' conductivity masses, averaged over each edge's carriers at 300 K", "program": "The DFT code and BoltzTraP2 26.3.1", "known_error": "We have no test on magnets or on f bands, whose masses depend strongly on the functional."}, "notes": ["The layers lie in the ab plane.", "A carrier's mass is the harmonic mean over directions.", "The distance to the next band is the least at one k-point, among the states within 0.1 eV of the edge.", "The moments are held in their order, which a real crystal may have lost at 300 K. Another order, even of nearly the same energy, can halve or double a heavy mass.", "In reality an actinide's 5f bands are much changed by spin–orbit coupling and by correlation, which are left out, so the figures for any edge that is made of them are only a rough guide.", "The remaining notes are on the crystal's structure and ground state.", "A partly filled 5f shell has several states in r²SCAN, and a calculation can end in one that is up to 0.1 eV per atom above the lowest, with another gap and another ranking of the magnetic orders.", "The ground state's moments on uranium are the spins alone, without the orbital moments that spin–orbit coupling brings. The real moments on uranium, and their order, may be quite different, or they may vanish.", "r²SCAN puts the filled 5f levels of uranium too high and the empty ones too low, so the real gap may be much wider than r²SCAN's, as it was by 1.5 to 2 eV in our tests of three dioxides.", "r²SCAN+rVV10 can choose the wrong magnetic order, or give one to a crystal that really has none."], "values": {"electron_mass_mₑ": 0.85, "electron_masses_by_direction_mₑ": {"along [10−1]": 0.33, "along [101]": 2.0, "along b": 19}, "electron_mass_within_layers_mₑ": 0.87, "electron_density_of_states_mass_mₑ": 3.2, "effective_density_of_conduction_states_at_300_K_per_cm3": 1.4e+20, "distance_to_the_next_conduction_band_of_its_spin_eV": 0.0, "hole_mass_mₑ": 1.3, "hole_masses_by_direction_mₑ": {"at 2° from [101]": 0.77, "along [10−1]": 1.1, "along b": 22}, "hole_mass_within_layers_mₑ": 1.8, "hole_density_of_states_mass_mₑ": 3.4, "effective_density_of_valence_states_at_300_K_per_cm3": 1.6e+20, "distance_to_the_next_valence_band_of_its_spin_eV": 0.13}, "structure": {"cell": {"a": 7.239, "b": 13.854, "c": 7.379, "beta": 113.2}, "sites": [["U", "4g", 0, 0.1501, 0], ["Te", "4i", 0.1371, 0, 0.3545], ["Te", "4i", 0.3589, 0, 0.1319], ["Br", "8j", 0.2159, 0.2135, 0.7521]], "relaxed_in": "r²SCAN+rVV10", "starting_structure": "a calculated one, made by putting other elements into a structure from the Materials Project or the Crystallography Open Database and relaxing it with the learned potential PET-OMat"}, "ground_state": {"method": "r²SCAN+rVV10", "program": "dft", "energy_above_hull_meV_per_atom": 22, "magnetic_order": "antiferromagnetic"}, "notes_on_the_results": {"notes": ["The magnetic cell is twice as large as the crystal's primitive cell. That folds the bands, so the next band can be the same one, brought from another wavevector."]}, "run_times": {"this_property": ["r²SCAN+rVV10 single point with band energies, 7 runs (20 atoms, 75 k-points, spin-polarised): from 25 s (bands at 2 k-points) to 3.3 min (bands at 320 k-points) on 16 vCPUs, summing to 11 min.", "BoltzTraP2, band interpolation and Boltzmann transport (20 atoms, 20 bands, 732 irreducible k-points): 30 s on 4 vCPUs (Intel Xeon).", "Together these used 2.9 vCPU-hours."]}}